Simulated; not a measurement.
{"formula": "Ba3Sr2Ga2", "space_group": "C2/m", "property": "magnetic moments under pressure", "method": {"name": "r²SCAN, from cells of slightly less and more volume with the shape and atoms relaxed, at 0 K", "program": "dft", "known_error": "In our tests of r²SCAN on three strongly magnetic metals, the net moment's fall with pressure was within 12% of the measured one in two of them, but three times too small in YFe₂, and in 29 crystals whose d ln m/d ln V was 1 or more, another meta-GGA found no magnetic order in half, and typically differed by a factor of two in the rest."}, "caution": "The crystal's structure or ground state is in some doubt; see the notes after the results.", "values": {"log_moment_slope_with_log_volume": 0.31, "hydrostatic_bulk_modulus_GPa": 14.9}, "structure": {"cell": {"a": 15.29, "b": 4.389, "c": 10.129, "beta": 112.88}, "sites": [["Ba", "2a", 0, 0, 0], ["Ba", "4i", 0.1218, 0, 0.4312], ["Sr", "4i", 0.3281, 0, 0.172], ["Ga", "4i", 0.3194, 0, 0.7893]], "relaxed_in": "r²SCAN", "starting_structure": "a calculated one from the Alexandria database"}, "ground_state": {"method": "r²SCAN", "program": "dft", "energy_above_hull_meV_per_atom": 53, "magnetic_order": "antiferromagnetic"}, "notes_on_the_results": {"notes": ["With 2% less and more volume (steps of 0.02 in ln V), and the shape and atoms relaxed, in the same magnetic order, the pressure changes by +0.31 and −0.28 GPa, which is a bulk modulus of 14.9 GPa. Each 1% of volume changes a by 0.33%, b by 0.29% and c by 0.36%, and the angles too.", "The integral of the spin density's size, which is 0.33 μB per atom, changes by −0.85% when squeezed and by +0.37% when stretched, so d ln m/d ln V is 0.31.", "The remaining notes are on the crystal's structure and ground state.", "DFT often gives a metal weak moments that the real one lacks, so this one's may not be real.", "In its magnetic order, a distortion strains the crystal by up to 0.4% and shifts atoms by up to 0.02 Å, which is averaged out in the structure that is given."]}, "run_times": {"this_property": ["r²SCAN relaxation in a fixed cell, 11 runs (14 atoms, 160 k-points, spin-polarised): from 65 s (2 steps) to 4.5 min (3 steps) on 16 vCPUs, summing to 31 min."]}}